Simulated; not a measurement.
{"formula": "Ba3Mo2O2(PO4)4", "space_group": "P-1", "property": "electric field gradients and quadrupole couplings", "method": {"name": "r²SCAN+U (U = 2.7 eV on Mo)", "program": "dft", "known_error": "In our tests on 74 crystals, none a known magnet or with a U, 83 quadrupole couplings lay typically 10% from the measured ones, but small ones can be far off, and in four salts with nearly degenerate d orbitals Fe's Mössbauer splittings were mostly 1.6 to 3 times too large."}, "notes": ["The gradients are for atoms at rest. Vzz is the tensor's principal value of largest size. A coupling is the size of eQVzz/h, for the isotope's tabulated quadrupole moment Q (Stone, IAEA, INDC(NDS)-0833, 2021). A site's number counts its element's sites in the structure's order.", "The gradients are those of the magnetic state, whose order, uneven filling of the orbitals or slight distortion can give a site a gradient or an asymmetry that the structure's symmetry forbids. Where it makes a site's atoms differ, the largest is given. An NQR line leaves out the hyperfine field of that order, which would split it.", "The remaining notes are on the crystal's structure and ground state.", "The gap in r²SCAN+U may be too narrow, but a U on Mo or W can also open a gap in a crystal that is really a metal.", "r²SCAN+U can choose the wrong magnetic order, or give one to a crystal that really has none.", "A U can give moments to a compound with one d electron that really has none, as it does the metal SrVO₃, and VO₂, whose ions really pair."], "caution": "Some of these results are doubtful; see the notes after them.", "structure": {"cell": {"a": 4.841, "b": 9.247, "c": 17.949, "alpha": 88.02, "beta": 88.24, "gamma": 78.39}, "sites": [["Ba", "2i", 0.0387, 0.41, 0.3471], ["Ba", "2i", 0.2781, 0.9959, 0.7491], ["Ba", "2i", 0.403, 0.5951, 0.1455], ["Mo", "2i", 0.1947, 0.2351, 0.5525], ["Mo", "2i", 0.3304, 0.7731, 0.9482], ["P", "2i", 0.1305, 0.2635, 0.178], ["P", "2i", 0.1976, 0.1539, 0.9307], ["P", "2i", 0.2595, 0.8595, 0.5651], ["P", "2i", 0.3672, 0.7119, 0.3207], ["O", "2i", -0.006, 0.7995, 0.5426], ["O", "2i", 0.0069, 0.8244, 0.877], ["O", "2i", 0.0193, 0.5768, 0.8125], ["O", "2i", 0.112, 0.8423, 0.0425], ["O", "2i", 0.158, 0.0184, 0.5911], ["O", "2i", 0.1574, 0.176, 0.2522], ["O", "2i", 0.1719, 0.6981, 0.3892], ["O", "2i", 0.192, 0.2334, 0.855], ["O", "2i", 0.2287, 0.412, 0.5342], ["O", "2i", 0.2318, 0.8146, 0.2584], ["O", "2i", 0.2955, 0.5951, 0.963], ["O", "2i", 0.3334, 0.2388, 0.9874], ["O", "2i", 0.3536, 0.9937, 0.9243], ["O", "2i", 0.3763, 0.2252, 0.6537], ["O", "2i", 0.3968, 0.7611, 0.6285], ["O", "2i", 0.438, 0.2664, 0.1481], ["O", "2i", 0.4438, 0.8616, 0.4942], ["O", "2i", 0.4729, 0.5545, 0.2935]], "relaxed_in": "r²SCAN+U (U = 2.7 eV on Mo)", "starting_structure": "a calculated one from the Materials Project"}, "values": {"sites": {"Ba1": {"Vzz_1e21_V_per_m2": 3.92, "asymmetry": 0.92, "isotope": "137Ba", "quadrupole_coupling_size_MHz": 22.4, "highest_NQR_line_MHz": 12.7}, "Ba2": {"Vzz_1e21_V_per_m2": -6.1, "asymmetry": 0.4, "isotope": "137Ba", "quadrupole_coupling_size_MHz": 34.8, "highest_NQR_line_MHz": 17.8}, "Ba3": {"Vzz_1e21_V_per_m2": -3.11, "asymmetry": 0.64, "isotope": "137Ba", "quadrupole_coupling_size_MHz": 17.7, "highest_NQR_line_MHz": 9.46}, "Mo1": {"Vzz_1e21_V_per_m2": 3.45, "asymmetry": 0.91, "isotope": "95Mo", "quadrupole_coupling_size_MHz": 1.83, "highest_NQR_line_MHz": 0.492}, "Mo2": {"Vzz_1e21_V_per_m2": -3.2, "asymmetry": 0.6, "isotope": "95Mo", "quadrupole_coupling_size_MHz": 1.7, "highest_NQR_line_MHz": 0.481}, "P1": {"Vzz_1e21_V_per_m2": 2.76, "asymmetry": 0.9}, "P2": {"Vzz_1e21_V_per_m2": -2.23, "asymmetry": 0.63}, "P3": {"Vzz_1e21_V_per_m2": -2.42, "asymmetry": 0.87}, "P4": {"Vzz_1e21_V_per_m2": -2.54, "asymmetry": 0.86}, "O1": {"Vzz_1e21_V_per_m2": 9.72, "asymmetry": 0.38, "Vzz_axis": "at 12° to its shortest bond (to P)", "isotope": "17O", "quadrupole_coupling_size_MHz": 6.02, "highest_NQR_line_MHz": 1.76}, "O2": {"Vzz_1e21_V_per_m2": 9.87, "asymmetry": 0.31, "Vzz_axis": "towards a neighbouring P", "isotope": "17O", "quadrupole_coupling_size_MHz": 6.11, "highest_NQR_line_MHz": 1.8}, "O3": {"Vzz_1e21_V_per_m2": 7.46, "asymmetry": 0.17, "Vzz_axis": "towards a neighbouring P", "isotope": "17O", "quadrupole_coupling_size_MHz": 4.62, "highest_NQR_line_MHz": 1.38}, "O4": {"Vzz_1e21_V_per_m2": 9.41, "asymmetry": 0.21, "Vzz_axis": "at 14° to its shortest bond (to P)", "isotope": "17O", "quadrupole_coupling_size_MHz": 5.82, "highest_NQR_line_MHz": 1.73}, "O5": {"Vzz_1e21_V_per_m2": 8.94, "asymmetry": 0.15, "Vzz_axis": "towards a neighbouring P", "isotope": "17O", "quadrupole_coupling_size_MHz": 5.53, "highest_NQR_line_MHz": 1.65}, "O6": {"Vzz_1e21_V_per_m2": 7.47, "asymmetry": 0.1, "Vzz_axis": "towards a neighbouring P", "isotope": "17O", "quadrupole_coupling_size_MHz": 4.63, "highest_NQR_line_MHz": 1.38}, "O7": {"Vzz_1e21_V_per_m2": 10.4, "asymmetry": 0.15, "Vzz_axis": "towards a neighbouring P", "isotope": "17O", "quadrupole_coupling_size_MHz": 6.41, "highest_NQR_line_MHz": 1.91}, "O8": {"Vzz_1e21_V_per_m2": 7.4, "asymmetry": 0.05, "Vzz_axis": "towards a neighbouring P", "isotope": "17O", "quadrupole_coupling_size_MHz": 4.58, "highest_NQR_line_MHz": 1.37}, "O9": {"Vzz_1e21_V_per_m2": -4.36, "asymmetry": 0.39, "Vzz_axis": "towards a neighbouring Mo", "isotope": "17O", "quadrupole_coupling_size_MHz": 2.7, "highest_NQR_line_MHz": 0.788}, "O10": {"Vzz_1e21_V_per_m2": 7.54, "asymmetry": 0.15, "Vzz_axis": "towards a neighbouring P", "isotope": "17O", "quadrupole_coupling_size_MHz": 4.67, "highest_NQR_line_MHz": 1.39}, "O11": {"Vzz_1e21_V_per_m2": -4.69, "asymmetry": 0.14, "Vzz_axis": "towards a neighbouring Mo", "isotope": "17O", "quadrupole_coupling_size_MHz": 2.9, "highest_NQR_line_MHz": 0.868}, "O12": {"Vzz_1e21_V_per_m2": 10.2, "asymmetry": 0.24, "Vzz_axis": "towards a neighbouring P", "isotope": "17O", "quadrupole_coupling_size_MHz": 6.32, "highest_NQR_line_MHz": 1.87}, "O13": {"Vzz_1e21_V_per_m2": 8.93, "asymmetry": 0.07, "Vzz_axis": "towards a neighbouring P", "isotope": "17O", "quadrupole_coupling_size_MHz": 5.53, "highest_NQR_line_MHz": 1.66}, "O14": {"Vzz_1e21_V_per_m2": 9.16, "asymmetry": 0.43, "Vzz_axis": "at 13° to its shortest bond (to P)", "isotope": "17O", "quadrupole_coupling_size_MHz": 5.67, "highest_NQR_line_MHz": 1.64}, "O15": {"Vzz_1e21_V_per_m2": 7.61, "asymmetry": 0.11, "Vzz_axis": "towards a neighbouring P", "isotope": "17O", "quadrupole_coupling_size_MHz": 4.71, "highest_NQR_line_MHz": 1.41}, "O16": {"Vzz_1e21_V_per_m2": 9.19, "asymmetry": 0.18, "Vzz_axis": "at 12° to its shortest bond (to P)", "isotope": "17O", "quadrupole_coupling_size_MHz": 5.69, "highest_NQR_line_MHz": 1.7}, "O17": {"Vzz_1e21_V_per_m2": 10.5, "asymmetry": 0.23, "Vzz_axis": "towards a neighbouring P", "isotope": "17O", "quadrupole_coupling_size_MHz": 6.51, "highest_NQR_line_MHz": 1.93}, "O18": {"Vzz_1e21_V_per_m2": 7.46, "asymmetry": 0.21, "Vzz_axis": "towards a neighbouring P", "isotope": "17O", "quadrupole_coupling_size_MHz": 4.62, "highest_NQR_line_MHz": 1.37}}}, "ground_state": {"method": "r²SCAN+U", "program": "dft", "energy_above_hull_meV_per_atom": 0, "magnetic_order": "ferromagnetic", "kind_of_order_is_decided_in_this_method": false}, "notes_on_the_results": {"notes": ["By Löwdin's projections, O12's p orbital along the axis of Vzz holds 1.53 electrons, and the two across it 1.77 each on average; O17's p orbital along the axis of Vzz holds 1.52 electrons, and the two across it 1.77 each on average; O7's p orbital along the axis of Vzz holds 1.54 electrons, and the two across it 1.78 each on average. These counts move charge from anions to cations, so they compare only between sites with like neighbours, and to about 0.03 electron. In our tests such counts followed large changes of a gradient, but not always those of about 10%.", "Where the asymmetry is near 1, Vzz's sign and axis say little.", "The remaining notes are on the crystal's structure and ground state.", "The magnetic order is undecided, since the lowest states are too close to rank with confidence.", "The electrons with a U may settle in several states, and this is the lowest that a search found in this cell."]}, "run_times": {"this_property": ["r²SCAN+U single point with electric field gradients (54 atoms, 56 k-points, spin-polarised): 3.5 min on 16 vCPUs (AMD EPYC).", "r²SCAN+U single point (54 atoms, 56 k-points, spin-polarised): 3.6 min on 16 vCPUs (AMD EPYC).", "Together these used 1.9 vCPU-hours."]}}